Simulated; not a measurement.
{"formula": "Li2CuO2", "space_group": "C2/m", "property": "magnetic ordering temperature, exchange couplings and magnons", "method": {"name": "r²SCAN+U (U = 3 eV on Cu) fit to collinear orders' energies, with a classical Monte Carlo", "program": "The DFT code and UppASD 6.0.2", "known_error": "Our tests had too few crystals with such spins to give its error."}, "notes": ["These values belong to the calculated collinear order, which may well not be the real one, and another order would have others.", "The couplings are from the energies of collinear orders, with the relaxed crystal held. 32 runs were made, in cells of up to 20 atoms. The k-meshes have 48 to 128 points.", "Without a U, this fit gave KCuF₃ five times its measured temperature, so with spins on Cu its temperatures may be far too high.", "The model leaves out anisotropy, which can hold a collinear order against a small gain.", "The Curie–Weiss temperature is much rougher than an ordering temperature, and can have the wrong sign where couplings compete.", "A coupling's neighbours are the number of such pairs that an atom of its first site has, on average.", "With the same couplings, quantum spins S would have mean-field and Curie–Weiss temperatures (S + 1)/S times as large as these classical ones.", "With a U the couplings and magnons may still be too strong. Classical spins order too low, which can hide that in the temperature.", "The remaining notes are on the crystal's structure and ground state.", "A real form can lie above another if it is made at high pressure or temperature. DFT can also misrank two forms, as r²SCAN puts rutile above anatase, and hcp Co above bcc.", "A non-collinear magnetic order, of which none was calculated, may be lower.", "In our tests on ten oxides and oxychlorides of divalent Cu, the gap in r²SCAN with a U missed measured ones by 0.4 eV on average, and was from 1.0 too narrow to 0.4 too wide.", "r²SCAN+U can choose the wrong magnetic order, or give one to a crystal that really has none."], "caution": "Some of these results are doubtful; see the notes after them.", "structure": {"cell": {"a": 6.26, "b": 2.833, "c": 5.245, "beta": 102.38}, "sites": [["Li", "4i", 0.3275, 0, 0.3579], ["Cu", "2a", 0, 0, 0], ["O", "4i", 0.3902, 0, 0.7448]], "relaxed_in": "r²SCAN+U (U = 3 eV on Cu)", "starting_structure": "a calculated one from the Materials Project"}, "values": {"neel_temperature_K": null, "mean_field_temperature_K": null, "curie_weiss_temperature_K": 11, "model_keeps_the_order": false, "magnon_bandwidth_meV": null, "mean_spins_with_what_they_induce_μB": {"Cu": 1.0}, "chief_couplings": [{"pair": "Cu–Cu", "distance_Å": 2.83, "neighbours": 2, "spins": "parallel", "J_meV": 8.6}, {"pair": "Cu–Cu", "distance_Å": 3.44, "neighbours": 4, "spins": "opposed", "J_meV": -0.35}, {"pair": "Cu–Cu", "distance_Å": 5.25, "neighbours": 2, "spins": "parallel", "J_meV": -0.41}, {"pair": "Cu–Cu", "distance_Å": 5.28, "neighbours": 4, "spins": "opposed", "J_meV": -0.03}, {"pair": "Cu–Cu", "distance_Å": 5.67, "neighbours": 2, "spins": "parallel", "J_meV": -4.3}, {"pair": "Cu–Cu", "distance_Å": 5.68, "neighbours": 4, "spins": "opposed", "J_meV": -0.07}, {"pair": "Cu–Cu", "distance_Å": 5.96, "neighbours": 4, "spins": "parallel", "J_meV": 0.03}, {"pair": "Cu–Cu", "distance_Å": 6.95, "neighbours": 4, "spins": "opposed", "J_meV": -0.8}]}, "ground_state": {"method": "r²SCAN+U", "program": "dft", "energy_above_hull_meV_per_atom": 27, "magnetic_order": "antiferromagnetic"}, "notes_on_the_results": {"notes": ["They are fitted to E = −Σ J e·e over pairs of unit vectors, so a positive J favours parallel spins. There are 12 couplings, out to 7.3 Å, which take in those of longer bonds. Of the couplings, 4 are too small to tell from none, and taken as none. The fit misses the energies by 0.02 meV per spin, where those energies span 20 meV per spin.", "All of one atom's couplings add up to: Cu +12.5 meV. In such a sum each counts as positive where it favours this order. In the model, parallel spins lie 4.8 meV per spin above this order, with the structure held.", "Cooled in UppASD, the model ends in a spiral or canted state, 1.2 meV per spin below this order. That gain is 16.2% of the cooled state's energy. In that state the Cu–Cu pairs at 2.83 Å that are parallel in this order have a mean cosine of +0.38, and the Cu–Cu pairs at 5.67 Å that are parallel in this order have a mean cosine of −0.71.", "In a classical Monte Carlo (UppASD) the cooled state orders at 18 K, against 57 K in mean field. Since that state isn't the collinear order that was calculated, neither of its temperatures is given as a value. In two directions or three the order has next to no stiffness against a slow twist, since its couplings are weak there, or cancel. The Monte Carlo's figure then rests on what little holds the order together, and on the shape of the sample that was simulated, so it isn't given as a value. Whether and where the real crystal orders would also depend on quantum fluctuations and on the anisotropy, which is left out.", "The remaining notes are on the crystal's structure and ground state.", "The crystal lies 27 meV per atom above another structure of this formula, a measured one (COD 1006072) in space group Immm.", "In rougher runs, whose k-points may differ, another magnetic order lies only 1.9 meV per Cu above the one that is given, and has a gap in r²SCAN+U that is about 0.3 eV wider."]}, "run_times": {"this_property": ["r²SCAN+U single point, 22 runs (spin-polarised): from 8 s (10 atoms, 108 k-points) to 18 s (20 atoms, 54 k-points) on 4 vCPUs (AMD EPYC), summing to 4.8 min.", "r²SCAN+U single point, 10 runs (20 atoms, spin-polarised): from 8 s (60 k-points) to 11 s (56 k-points) on 16 vCPUs (AMD EPYC), summing to 90 s.", "UppASD, classical Heisenberg Monte Carlo temperature scan with the model's ground state (2 spins and 26 couplings per cell, supercells of some thousands of spins): 30 s on 16 vCPUs (AMD EPYC).", "Together these used 51 vCPU-minutes."]}}